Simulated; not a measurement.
{"formula": "Ba3EuF10", "space_group": "P-1", "property": "magnetic ground state among collinear orders", "method": {"name": "r²SCAN", "program": "dft", "known_error": "On compounds whose moments are Eu's in our tests, it told rightly whether a magnet has a net moment or is an antiferromagnet in 40 of 65, gave a net moment to 25 of the 51 antiferromagnets, and gave moments to all 6 that have no magnetic order. Its competing phases and elements may have used any of our builds. Put on one zero, their energies agreed within 0.13 meV per atom in nine of ten, but about one magnetic run in fifty ended in another state."}, "notes": ["The moments are spins alone, and a site's is that within a sphere whose radius is about 0.4 of its atom's shortest bond.", "A label such as Eu1 counts that element's sites, in the structure's order.", "The polarisation is averaged over about 0.1 eV.", "r²SCAN can make the volume of a compound of divalent Eu 5% too small. It also binds trivalent Eu too weakly, by about 0.6 eV for each Eu atom beyond its usual error, in our test against measurement.", "r²SCAN can give a metal moments that are too large, or that the real one lacks, and can choose the wrong order."], "caution": "Some of these results are doubtful; see the notes after them.", "values": {"magnetic_order": "ferromagnetic", "kind_of_order_is_decided_in_this_method": false, "net_moment_μB_per_formula_unit": 5.0, "magnetisation_T": 0.25, "site_moments_μB": {"Eu1": 5.61, "Eu2": 5.59, "F3": -0.45, "F4": -0.08, "F5": -0.42, "F6": -0.12, "F2": -0.06, "F1": -0.07, "F11": -0.05, "F12": -0.07, "F20": -0.04, "F18": -0.03, "F9": -0.04}, "spin_polarisation_at_fermi_level_percent": 100, "whole_band_gap_of_the_insulating_spin_eV": 4.62, "list_of_orders_from_another_structure_or_filling": [{"order": "parallel spins", "energy_meV_per_magnetic_atom": 0}, {"order": "spins opposed in none of the Eu–Eu pairs at 5.63 Å and half at 6.75 Å", "energy_meV_per_magnetic_atom": 0.2}, {"order": "spins opposed in none of the Eu–Eu pairs at 5.63 Å and all at 6.75 Å", "energy_meV_per_magnetic_atom": 0.3}, {"order": "spins opposed in all of the Eu–Eu pairs at 5.63 Å and none at 6.75 Å", "energy_meV_per_magnetic_atom": 1.6}]}, "structure": {"cell": {"a": 8.758, "b": 10.633, "c": 10.741, "alpha": 70.32, "beta": 82.78, "gamma": 82.15}, "sites": [["Ba", "2i", 0.1028, 0.2168, 0.4566], ["Ba", "2i", 0.1129, 0.7088, 0.9488], ["Ba", "2i", 0.3308, 0.5868, 0.3096], ["Ba", "2i", 0.3387, 0.0663, 0.821], ["Ba", "2i", 0.3846, 0.3215, 0.0734], ["Ba", "2i", 0.3936, 0.817, 0.5658], ["Eu", "2i", 0.176, 0.9674, 0.2156], ["Eu", "2i", 0.1833, 0.4598, 0.7147], ["F", "2i", 0.074, 0.5084, 0.2495], ["F", "2i", 0.0783, 0.977, 0.7752], ["F", "2i", 0.0795, 0.2522, 0.8468], ["F", "2i", 0.0906, 0.7775, 0.3343], ["F", "2i", 0.0964, 0.0886, 0.9989], ["F", "2i", 0.1177, 0.5584, 0.5156], ["F", "2i", 0.1444, 0.1899, 0.2074], ["F", "2i", 0.1491, 0.4561, 0.9318], ["F", "2i", 0.1504, 0.6793, 0.7044], ["F", "2i", 0.1496, 0.9643, 0.4319], ["F", "2i", 0.2457, 0.84, 0.084], ["F", "2i", 0.2468, 0.3017, 0.6202], ["F", "2i", 0.3577, 0.3252, 0.3232], ["F", "2i", 0.3618, 0.0651, 0.5668], ["F", "2i", 0.3649, 0.5717, 0.0641], ["F", "2i", 0.3708, 0.814, 0.8123], ["F", "2i", 0.3861, 0.0657, 0.0864], ["F", "2i", 0.3912, 0.8417, 0.3084], ["F", "2i", 0.392, 0.3277, 0.8202], ["F", "2i", 0.3975, 0.5536, 0.5935]], "relaxed_in": "r²SCAN", "starting_structure": "a guess, made by putting other elements into another crystal's structure, and relaxing or resizing it with learned potentials"}, "ground_state": {"method": "r²SCAN", "program": "dft", "energy_above_hull_meV_per_atom": 12}, "notes_on_the_results": {"notes": ["By their coarse meshes of k-points, the list's energies can be several meV off.", "The runs in the list of orders had another structure, spin state or filling of the orbitals than the ground state, so their energies don't measure the coupling of its spins.", "The crystal's relaxation began in space group Cmcm with 28 atoms in the primitive cell, and didn't keep that symmetry.", "Its Eu has a moment of about 6 μB, which marks it as trivalent, or nearly so. The real trivalent ion has no moment in its ground state, since its orbital moment, which is left out here, cancels its spin. r²SCAN also puts its one empty majority-spin 4f level at or just above the Fermi level, which closes any real gap or makes it far too narrow.", "The magnetic order is undecided, since the lowest states are too close to rank with confidence. One of them has opposed spins and no net moment, and the values are for another.", "This is the lowest state found from eight collinear starts. The list's distances and energies, per Eu, are from rougher runs with fewer k-points, on the structure to which parallel spins first relaxed. With the two compared states relaxed and with the full k-points, the best other state (spins opposed in all of the pairs at 5.63 Å and all at 6.75 Å) lies 2.6 meV per Eu higher. The list leaves out further states, from +1.7 up.", "Parallel spins gain 50 meV per Eu by a distortion that changes the crystal's symmetry, to which an opposed order led, and the comparison allows for that. Much of that gain may come from another filling of the f orbitals, and not from the atoms' moves.", "The ground state's Fermi level lies less than 0.1 eV below a gap of about 0.4 eV, with 2 holes between them for every 56 atoms. It is a half-metal, with its gap in the minority spin. r²SCAN puts europium's filled 4f states too high, which often closes a gap, and then makes its magnetic order and spin polarisation unreliable. In that functional the crystal's electrons nearly fill whole bands, so the real one may well be a semiconductor."]}}